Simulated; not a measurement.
{"formula": "LiY2FeO6", "space_group": "R-3", "property": "magnetic ground state among collinear orders", "method": {"name": "r²SCAN+U (U = 2.5 eV on Fe)", "program": "dft", "known_error": "On oxides and halides with a U in our tests, it told rightly whether a magnet has a net moment or is an antiferromagnet in 158 of 184, missed measured ordered moments by 0.3 μB on average, and gave an order to 10 of 11 that really have none. Its competing phases and elements may have used any of our builds. Put on one zero, their energies agreed within 0.13 meV per atom in nine of ten, but about one magnetic run in fifty ended in another state."}, "notes": ["The moments are spins alone, and a site's is that within a sphere whose radius is about 0.4 of its atom's shortest bond.", "In our tests on oxides, the gap in r²SCAN with a U missed measured ones by 0.5 eV on average, and was about as often too wide as too narrow."], "caution": "Some of these results are doubtful; see the notes after them.", "structure": {"cell": {"a": 5.371, "c": 12.465}, "sites": [["Li", "3a", 0, 0, 0], ["Y", "6c", 0, 0, 0.2523], ["Fe", "3b", 0, 0, 0.5], ["O", "18f", 0.0212, 0.4268, 0.2499]], "relaxed_in": "r²SCAN+U (U = 2.5 eV on Fe)", "starting_structure": "a guess, made by putting other elements into another crystal's structure, and relaxing or resizing it with learned potentials"}, "values": {"magnetic_order": "antiferromagnetic", "kind_of_order_is_decided_in_this_method": true, "net_moment_μB_per_formula_unit": 0.0, "site_moments_μB": {"Fe": [2.65, -2.65]}, "list_of_orders": [{"order": "the ground state's order (spins opposed in 2/3 of the Fe–Fe pairs at 5.18 Å)", "energy_meV_per_magnetic_atom": -6.9}, {"order": "spins opposed in all of the Fe–Fe pairs at 5.18 Å", "energy_meV_per_magnetic_atom": -6.2}, {"order": "spins opposed in 1/3 of the Fe–Fe pairs at 5.18 Å", "energy_meV_per_magnetic_atom": -4.9}, {"order": "parallel spins", "energy_meV_per_magnetic_atom": 0}]}, "ground_state": {"method": "r²SCAN+U", "program": "dft", "energy_above_hull_meV_per_atom": 56}, "notes_on_the_results": {"notes": ["By their coarse meshes of k-points, the list's energies can be several meV off.", "Another structure of this formula, one from our own calculations in space group P2_1/c, lies 49 meV per atom below the crystal.", "Spins are opposed in 2/3 of the Fe–Fe pairs at 5.18 Å and in 2/3 at 5.37 Å. The spins form alternating (012) layers, 3.7 Å apart.", "This is the lowest state found from nine collinear starts. The list's distances and energies, per Fe, are from rougher runs with fewer k-points, on the structure relaxed from parallel spins. With the full k-points, and relaxed only where that promised a gain, this state lies 6.7 meV per Fe below parallel spins. Relaxing this order promised next to no gain, so its structure is the one to which the parallel start relaxed. The list leaves out the state without moments, which lies at +2771."]}}